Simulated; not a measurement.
{"formula": "K2Li4AsP", "space_group": "Pmm2", "property": "refractive index and optical absorption", "method": {"name": "r²SCAN by independent particles, moved to HSE06's gap, without excitons, local fields, phonons or spin–orbit coupling", "program": "dft", "known_error": "In our tests on 54 crystals with direct gaps over 1.2 eV, it missed the refractive index measured below the gap by 3% on average, while Abbe numbers were about a quarter too high, and absorption near the edge was often only half the measured."}, "notes": ["The onsets share the error of HSE06's gap. In our tests on 150 semiconductors to which it gave 1 to 4 eV, HSE06 missed the measured gap by 0.3 eV on average, and was up to about 1 eV too narrow in ionic ones.", "The remaining notes are on the crystal's structure and ground state.", "The gap in r²SCAN is typically 20 to 30% too narrow, by our tests."], "caution": "Some of these results are doubtful; see the notes after them.", "structure": {"cell": {"a": 4.381, "b": 6.604, "c": 6.213}, "sites": [["K", "1a", 0, 0, 0], ["K", "1d", 0.5, 0.5, 0.1963], ["Li", "2g", 0, 0.1909, 0.4978], ["Li", "2h", 0.5, 0.3007, 0.688], ["As", "1b", 0, 0.5, 0.7563], ["P", "1c", 0.5, 0, 0.4391]], "relaxed_in": "r²SCAN", "starting_structure": "a calculated one from the Open Quantum Materials Database"}, "values": {"refractive_index_at_long_wavelengths": 2.35, "electronic_permittivity": 5.5, "refractive_index_at_589_nm": 2.71, "refractive_index_at_589_nm_by_polarisation": {"along a": 2.52, "along b": 2.82, "along c": 2.78}, "birefringence_at_long_wavelengths": 0.091, "birefringence_at_589_nm": 0.295, "abbe_number": null, "onset_of_direct_absorption_at_1_per_μm_eV": 2.07, "onset_above_band_gap_eV": 0.56, "onset_of_direct_absorption_at_10_per_μm_eV": 2.8, "direct_absorption_at_589_nm_per_μm": 1.5, "efficiency_of_an_ideal_solar_cell_0.5_μm_thick_by_direct_absorption_percent": 20.1}, "ground_state": {"method": "r²SCAN", "program": "dft", "energy_above_hull_meV_per_atom": 5, "magnetic_order": "none"}, "notes_on_the_results": {"notes": ["Every transition is moved up by 0.20 eV, which makes the least direct gap 1.50 eV, as in HSE06. That is also its band gap.", "The transition across r²SCAN's least direct gap, at Γ, is weak: its Kane energy 2|p|²/m is 0.62 eV, as a mean over polarisations (1.9 along a, 0.00 along b and 0.00 along c). The first transition at that point whose mean Kane energy is 1 eV or more lies 0.56 eV higher.", "Direct absorption that is under 1 per μm, but can still matter in a thick piece, begins at the least direct gap of 1.50 eV.", "Some polarisation reaches 1 per μm at 1.57 eV, and at 2.44 eV all of them do, a spread of 0.87 eV. By axis, it is first reached at 1.57 eV along a, 2.05 eV along b and 2.44 eV along c.", "Up to 9 eV, the mean ε₂, smoothed by 0.1 eV, has peaks of 9.6 at 3.7 eV and 8.8 at 4.3 eV.", "Light of 589 nm lies above the direct gap, so the index there is the real part of a complex one, which we haven't tested and which can change fast with the wavelength. The mean index rises by 0.3309 from 656 to 486 nm, for an Abbe number of 5.2, which doesn't count, since the crystal absorbs at or near those wavelengths.", "Sunlight (AM1.5G) offers 28.9 mA/cm² above the band gap of 1.50 eV, of which a film 500 nm thick on a mirror, with no reflection at its front, absorbs 18.3. With only the radiative loss of a perfect absorber with that gap, a film's efficiency would be 20.1%."]}, "run_times": {"this_property": ["HSE06 single point with band energies (8 atoms, 72 k-points, bands at 2 k-points): 6 s on 16 vCPUs (AMD EPYC).", "r²SCAN single point with independent-particle optics (8 atoms, 90 k-points, 45-point k-mesh for the optics, 60 bands, k·p interpolation between the k-points): 26 s on 4 vCPUs (Intel Xeon).", "r²SCAN single point with independent-particle optics (8 atoms, 90 k-points, 1 k-point for the optics, 13 empty bands): 10 s on 4 vCPUs (Intel Xeon).", "Together these used 4.0 vCPU-minutes."]}}